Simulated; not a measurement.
{"material": "amorphous Ni₆₉Si₁₉Mg₁₂", "nominal_atomic_percent": {"Mg": 12.0, "Ni": 69.0, "Si": 19.0}, "how_its_cells_were_made": "The learned potential PET-MAD-S 1.6 cooled 6 melts of about 100 atoms (starting temperature 1800 to 1900 K) at 20 to 21 K/ps, with its pressure corrected to DFT's, to 45% of their starting temperature, and then to 300 K in a few ps. VASP, in r²SCAN at one k-point, without spin, then relaxed each glass's atoms and volume at 0 K. So fast a quench leaves more disorder than a real glass has, and the composition may really crystallise or unmix.", "cell": "Number 6 of 6. One cell's values scatter about the glass's.", "atoms_in_the_cell": {"Mg": 12, "Ni": 69, "Si": 19}, "structure": {"method": "A learned potential's quench, relaxed in r²SCAN by VASP.", "cubic_cell_side_angstrom": 10.491, "positions_angstrom": {"Mg": [[8.75, 6.31, 6.17], [5.79, 4.39, 9.71], [0.03, 1.93, 2.94], [6.8, 6.78, 3.98], [4.01, 6.63, 2.86], [5.81, 1.44, 9.0], [7.25, 8.68, 7.76], [1.89, 9.02, 7.41], [0.43, 0.61, 5.91], [0.21, 3.62, 0.04], [7.63, 7.34, 10.09], [2.86, 4.49, 6.29]], "Ni": [[0.94, 8.21, 9.54], [4.42, 8.23, 4.82], [10.39, 6.81, 0.71], [8.78, 2.86, 1.54], [6.92, 3.15, 7.4], [5.14, 3.29, 5.42], [1.4, 4.17, 8.31], [1.69, 5.97, 9.89], [3.15, 10.38, 5.87], [9.29, 4.04, 8.04], [2.43, 2.8, 2.32], [8.09, 8.83, 3.65], [9.68, 7.84, 7.9], [2.43, 1.99, 6.82], [0.61, 1.74, 8.48], [1.28, 7.53, 2.88], [2.03, 0.55, 3.72], [5.01, 1.07, 6.58], [3.47, 0.3, 8.44], [5.76, 4.51, 3.36], [2.02, 5.4, 1.74], [8.74, 2.6, 5.9], [10.48, 9.54, 3.93], [1.33, 3.06, 4.69], [2.77, 3.98, 10.47], [8.48, 5.02, 0.1], [7.86, 2.87, 9.8], [3.59, 5.3, 8.57], [9.48, 9.16, 0.0], [3.31, 4.36, 3.81], [3.08, 9.77, 0.14], [8.62, 0.59, 4.55], [10.06, 4.99, 2.12], [6.13, 5.8, 1.32], [9.66, 10.15, 8.16], [9.44, 4.23, 4.34], [3.32, 7.79, 9.18], [4.73, 9.07, 7.24], [8.24, 6.81, 1.91], [6.44, 9.5, 5.3], [9.72, 6.75, 3.86], [7.52, 5.66, 8.19], [6.81, 0.51, 2.97], [1.43, 6.59, 7.64], [5.1, 8.05, 0.87], [7.34, 9.13, 1.34], [3.96, 6.05, 0.31], [0.34, 7.89, 5.74], [0.48, 5.27, 5.95], [6.39, 3.19, 1.33], [2.37, 6.66, 5.0], [6.14, 7.12, 6.38], [9.09, 0.16, 2.1], [1.73, 1.55, 0.4], [4.21, 2.17, 0.42], [5.45, 6.95, 8.83], [7.14, 4.6, 5.38], [4.75, 5.74, 5.12], [5.37, 0.08, 0.94], [1.02, 9.86, 1.59], [7.59, 2.77, 3.68], [9.6, 1.16, 10.36], [4.59, 0.17, 4.05], [3.33, 9.06, 2.56], [7.48, 10.25, 9.62], [3.77, 6.93, 6.91], [7.61, 0.5, 6.87], [4.91, 2.26, 2.99], [4.46, 3.13, 7.79]], "Si": [[2.13, 8.88, 4.57], [0.92, 10.36, 9.73], [3.36, 2.09, 4.72], [6.52, 1.44, 5.07], [7.42, 1.17, 0.88], [7.87, 4.69, 2.51], [0.31, 3.14, 6.64], [2.78, 2.36, 9.03], [4.28, 4.19, 1.65], [8.81, 1.76, 8.17], [2.35, 7.69, 0.87], [8.94, 9.2, 5.81], [5.69, 9.01, 2.93], [9.71, 8.45, 2.12], [1.08, 5.18, 3.78], [5.15, 9.31, 9.47], [5.54, 5.08, 7.16], [3.33, 0.75, 1.91], [10.01, 5.94, 9.03]]}}, "density": {"method": "The volume that VASP's r²SCAN gave after the learned potential's quench.", "known_error": "Against 31 measured amorphous metals it was 3% high on average, and its root-mean-square error in a change was 9%.", "g_per_cm3": 7.01}, "resistivity": {"method": "Calculated by the Kubo–Greenwood formula, in r²SCAN without spin, by our plane-wave PAW DFT code, at 500 eV on a shifted 3×3×3 mesh. The formula's delta function is broadened to a half-width of 0.1 eV at 1/e of its height. The conductivity is averaged over the axes. The structure is VASP's relaxed one, with no thermal motion, so the temperature enters only by the Fermi function. Spin–orbit coupling, localisation beyond the cell, and a real sample's impurities, voids and surfaces are left out.", "known_error": "It narrowly missed our bar on 93 measured amorphous metals with under 40% of Mn, Fe and Co. It was about 10% low on average, and the root-mean-square error of the logarithm was 26% (32% among films), against 53% for one constant. By a split made afterwards, the 71 that are based on transition metals give 21% against 28%, with 83% of clearly different pairs in the right order, where our bar is 85%. All ten that measure over 300 µΩ cm came out at 0.4 to 0.7 of that. Only one of the 93 held nitrogen, and none was a boride or phosphide of an early transition metal.", "cautions": ["Some of these results are doubtful; see the notes after them."], "at_300_k_microohm_cm": 105.0, "at_other_broadenings_microohm_cm": {"0.05 eV": 107.0, "0.2 eV": 110.0, "0.4 eV": 127.0}, "notes_on_the_results": {"cautions": ["In this cell, the program found no broadening at which the conductivity is level at 300 K.", "Among the checked alloys that were calculated at 100 to 200 µΩ cm, one constant did as well as this method (22%), so a small difference from another such alloy may not be real."]}}, "density_of_states": {"method": "Our sums over the same levels, in r²SCAN without spin, by our plane-wave PAW DFT code, each broadened by exp(−x²/s²) with s = 0.15 eV, and counting both spins.", "known_error": "It wasn't checked against measurements. A measured Sommerfeld coefficient is larger than the bare one, by the electrons' coupling to vibrations and spins.", "at_the_fermi_level_per_ev_and_atom": 0.63}, "run_times": ["r²SCAN ground state and Kubo–Greenwood sums in our DFT code (100 atoms): 203 s on 16 vCPUs (AMD EPYC)."]}